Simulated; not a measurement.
{"formula": "BaBi3", "space_group": "Pm-3m", "property": "electric field gradients and quadrupole couplings", "method": {"name": "r²SCAN+rVV10", "program": "dft", "known_error": "In our tests on 74 crystals, 83 quadrupole couplings of various elements lay typically 10% from the measured ones, and within 25% four times in five, though small ones can be far off."}, "notes": ["The gradients are for atoms at rest. Vzz is the tensor's principal value of largest size. A coupling is the size of eQVzz/h, for the isotope's tabulated quadrupole moment Q (Stone, IAEA, INDC(NDS)-0833, 2021, and for Bi arXiv:2503.19488). The gradients are calculated with harder PAW data than usual, which can change the gradients at elements other than Bi by about a tenth.", "Spin–orbit coupling is left out, which can move the gradients at and beside Bi. In our tests it moved some heavy elements' by next to nothing, and Bi's in Bi₂Se₃ by over half.", "The remaining notes are on the crystal's structure and ground state.", "A real form can lie above another if it is made at high pressure or temperature. DFT can also misrank two forms, as r²SCAN puts rutile above anatase, and hcp Co above bcc."], "caution": "The crystal's structure or ground state is in some doubt; see the notes after the results.", "structure": {"cell": {"a": 5.108}, "sites": [["Ba", "1a", 0, 0, 0], ["Bi", "3c", 0, 0.5, 0.5]], "relaxed_in": "r²SCAN+rVV10", "starting_structure": "a calculated one from the Materials Project"}, "values": {"sites": {"Ba": {"Vzz_1e21_V_per_m2": 0.0}, "Bi": {"Vzz_1e21_V_per_m2": 61.0, "asymmetry": 0.0, "Vzz_axis": "along ⟨100⟩", "isotope": "209Bi", "quadrupole_coupling_size_MHz": 623, "highest_NQR_line_MHz": 104}}}, "ground_state": {"method": "r²SCAN+rVV10", "program": "dft", "energy_above_hull_meV_per_atom": 47, "magnetic_order": "none"}, "notes_on_the_results": {"notes": ["Among the atoms of Bi, Vzz lies along 3 different directions.", "By Löwdin's projections, Bi's p orbital along the axis of Vzz holds 0.92 electrons, and the two across it 1.12 each on average. These counts move charge from anions to cations, so they compare only between sites with like neighbours, and to about 0.03 electron. In our tests such counts followed large changes of a gradient, but not always those of about 10%.", "The remaining notes are on the crystal's structure and ground state.", "Another structure of this formula, one built by analogy with a form of BaSb₃, in space group C2/m, lies 27 meV per atom below the crystal."]}, "run_times": {"this_property": ["r²SCAN+rVV10 single point with electric field gradients (4 atoms, 8,788 k-points, 800 eV cutoff): 17 s on 16 vCPUs (AMD EPYC).", "r²SCAN+rVV10 single point with electric field gradients (4 atoms, 3,456 k-points, 800 eV cutoff): 35 s on 4 vCPUs (AMD EPYC).", "r²SCAN+rVV10 single point (4 atoms, 1,458 k-points): 9 s on 4 vCPUs (AMD EPYC).", "Together these used 7.5 vCPU-minutes."]}}